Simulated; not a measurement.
{"step": "NH3* + Br* → NH2* + HBr*", "covered_by": "Br*, 4 in the cell, or 3.6 a nm²", "face": "Mo(110)", "about": "Part of a network of reactions for the thermal atomic layer deposition of Mo on itself. The slab was cut from the crystal at rev-vdW-DF2's lattice (a = 3.149 Å), and is 6.7 Å thick, with its lowest 50% of atoms held. In rev-vdW-DF2's tests of this slab with Cl, CO and an adatom, a finer k-mesh than the energies' moved an energy of adsorption by up to 0.03 eV (1.5%), a wider cell (where the site was the same) by 0.02 eV (0.8%), and more held layers by 0.02 eV (0.9%), where the percentages are of those energies' mean size. ", "method": "Plane-wave PAW DFT in our DFT code. rev-vdW-DF2 made the structures and vibrations, from starts that learned potentials proposed, and r²SCAN+rVV10, optB88-vdW and RPBE are single points on those structures. optB88-vdW is close kin to rev-vdW-DF2, so their agreement shows little. RPBE has no dispersion, so it binds large fragments too weakly, to the slab and to each other. A star marks what is adsorbed. Energies are electronic, with no zero-point energy unless they say so. PET-MAD ran with D3 dispersion. The slab is Mo64, with its lowest 32 atoms held, in a cell of 1.12 nm² by 22.5 Å, with a dipole correction. Its k-mesh is 2×2 shifted for structures and 3×3 for energies, which are extrapolated from a Gaussian smearing of 0.2 eV. Each energy had a search for lower electronic states. rev-vdW-DF2's also tested for a magnet, and the other methods have spin only where it found one. In a bond or a structure the slab's atoms are marked (s) and the layer's (l), and z is from the slab's highest atom under the layer alone. Atoms count as bonded within 1.22 times the sum of their covalent radii plus 0.1 Å, and hollows of different stacking aren't told apart. Wavenumbers are with the slab held still, so by the reduced mass the stretch of a bond to one of its atoms is too low, by up to about half where that atom is much the lighter. The layer is held still too, so the stretch of a heavy atom's bond to one of its light atoms can be several times too low. The layer's copies are spectators, and whatever the equation names is added to them. Every structure has that same count, which stay whole on the slab but are arranged anew, and its energy is taken against the layer alone, as its own search arranged it, which needn't be the lowest way. What is added can squeeze the spectators into the rest of a small cell, which can cost more than on a wide face at this coverage. Only a metal atom that is added, bare or in a complex, may bond to spectators, and not if one of its ligands is their like. Any other bond to one counts as another species, and so as another step. Whether such a layer would form, or last at a process's temperature, isn't tested here. Each reactant and product is at its lowest found, in a cell of its own with the whole layer.", "the_layer_alone_in_rev-vdW-DF2": {"copies_by_their_bonds": {"Br to 3 Mo": 4}}, "search": "The learned potential PET-MAD began 18 scans and 40 guesses with the bonds half made, tried tops in 80 further arrangements of the spectators, and refined the lowest. DFT tried 3 of its lowest paths, and a lower one may exist. Moves between sites, of the spectators too, are taken to be faster than the step.", "known_errors": ["Against 15 barriers of small molecules on Ru, Rh, Ir and NiAl, derived from measurements (three are those of functionals that match molecular beams, one of them RPBE), the mean absolute error was 0.41 eV (46% of the mean size) in rev-vdW-DF2, 0.50 (55%) in r²SCAN+rVV10, 0.35 (39%) in optB88-vdW and 0.16 (18%) in RPBE. On average rev-vdW-DF2 put the 7 from the gas 0.56 eV (77%) too low, the 5 splittings on the surface 0.29 eV (31%) too low and the 3 recombinations 0.28 eV (22%) too high. In rev-vdW-DF2, 29 differences between them of over 0.2 eV (0.87 on average) were 58% off, and 86% had the right sign. So rev-vdW-DF2 missed our pass mark (0.2 eV and 25%, with differences under 50% off and 85% right in sign). RPBE met it. Trends between faces are barely tested. No measured case had a halogen, a precursor or a large ligand, or was on Mo or a silicide.", "That check is of clean faces. Among spectators only two values were checked, water's binding among O on Ru and CO's barrier to burning among O on Rh (with 0.44 of a layer, against the measured 0.5), and the mean absolute error was 0.18 eV (20% of the mean size) in rev-vdW-DF2, 0.33 (37%) in r²SCAN+rVV10, 0.18 (21%) in optB88-vdW and 0.27 (30%) in RPBE. These are too few for a pass.", "A lower arrangement may exist. A fragment that is no step's reactant has seldom had such a start.", "Of 161 random states and tops on covered faces, a search twice as long from another seed found one lower by over 0.1 eV for 29 (18%), by 1.12 eV at most, and only a higher one for 25. It found one for 1 of the 2 that had none.", "In 14 random cases with no spin in the narrower cells, VASP's r²SCAN+rVV10 gave the saddles' heights over their two ends within 0.008 eV of this program's on average (1.0% of their mean size), and 0.04 eV at worst."], "outcome": "The top is a saddle that was converged on DFT's forces, with a negative curvature along its mode. DFT relaxations from its two sides gave the structures before and after it. Those could stop at 0.05 eV/Å, so either may be a shelf and no true minimum.", "top_above_the_reactants_eV": {"covered": {"rev-vdW-DF2": 1.8, "r²SCAN+rVV10": 1.92, "optB88-vdW": 1.83, "RPBE": 1.89, "range": "0.12 eV, 6% of their mean size (0.12 eV without RPBE)"}}, "top_above_the_products_eV": {"covered": {"rev-vdW-DF2": 0.27, "r²SCAN+rVV10": 0.24, "optB88-vdW": 0.28, "RPBE": 0.26, "range": "0.04 eV, 15% of their mean size (0.04 eV without RPBE)"}}, "reaction_energy_eV": {"covered": {"rev-vdW-DF2": 1.53, "r²SCAN+rVV10": 1.68, "optB88-vdW": 1.55, "RPBE": 1.62, "range": "0.15 eV, 9% of their mean size (0.15 eV without RPBE)", "signs": "agree"}, "clean": {"rev-vdW-DF2": 1.73, "r²SCAN+rVV10": 1.87, "optB88-vdW": 1.74, "RPBE": 1.83}}, "rates": {"about": "By transition-state theory, at kT/h over the highest in free energy of the top and the two sides, with no tunnelling, diffusion or count of equivalent paths. Where two fragments meet, a constant is per site, and is to be multiplied by both coverages. The adsorbate's atoms vibrate harmonically on a rigid slab, with imaginary modes and those under 50 cm⁻¹ raised to that, which understates the entropy of what is loosely bound. They leave out the layer's own vibrations and the entropy of its arrangements.", "°C": [200, 300, 400], "forward": {"rev-vdW-DF2_zero_point_change_to_the_top_eV": -0.17, "rev-vdW-DF2_prefactor_over_the_top_at_300_°C_per_s": "1.6e+12", "log10_rate_constant_per_s": {"rev-vdW-DF2": [-5.3, -2.2, 0.0], "r²SCAN+rVV10": [-6.5, -3.2, -0.9], "optB88-vdW": [-5.6, -2.4, -0.2], "RPBE": [-6.2, -2.9, -0.7], "range": [1.2, 1.0, 0.9], "range_without_RPBE": [1.2, 1.0, 0.9]}}, "backward": {"rev-vdW-DF2_zero_point_change_to_the_top_eV": 0.0, "rev-vdW-DF2_prefactor_over_the_top_at_300_°C_per_s": "2.7e+12", "log10_rate_constant_per_s": {"rev-vdW-DF2": [9.5, 10.0, 10.4], "r²SCAN+rVV10": [9.9, 10.3, 10.7], "optB88-vdW": [9.5, 10.0, 10.4], "RPBE": [9.6, 10.1, 10.5], "range": [0.4, 0.3, 0.3], "range_without_RPBE": [0.4, 0.3, 0.3]}}}, "in_rev-vdW-DF2": {"apart": {"NH3*": "N to 1 Mo", "Br*": "Br to 3 Mo", "HBr*": "Br to 2 Mo", "NH2*": "N to 2 Mo"}, "along_the_path": {"before": {"eV_against_the_top_on_the_structures_mesh": -1.86, "parting_N1–H4_Å": 1.02, "forming_H4–Br5_Å": 3.48, "bonded": "N to 1 Mo; Br to 3 Mo"}, "top": {"eV_against_the_top_on_the_structures_mesh": 0.0, "parting_N1–H4_Å": 2.31, "forming_H4–Br5_Å": 1.49, "bonded": "N to 2 Mo; Br to 2 Mo"}, "after": {"eV_against_the_top_on_the_structures_mesh": -0.01, "parting_N1–H4_Å": 2.76, "forming_H4–Br5_Å": 1.5, "bonded": "N to 2 Mo; Br to 2 Mo"}}, "at_the_top": {"bonds_to_the_slab_Å": {"N1–Mo(s)": [2.21, 2.21], "Br5–Mo(s)": [2.8, 2.81]}, "own_bonds_Å": {"N1–H2": 1.02, "N1–H3": 1.03, "H4–Br5": 1.49}, "bader_charge_e": -0.54, "bader_charges_e": {"N1": -1.21, "H2": 0.35, "H3": 0.34, "H4": 0.15, "Br5": -0.17}, "work_function_eV": {"the_layer_alone": 4.43, "with_it": 3.98}, "wavenumbers_cm-1": "73i 54 86 183 232 278 417 444 629 685 723 1481 1967 3308 3396", "to_the_nearest_spectators_Å": ["H2–Br(l) 2.78", "Br5–Br(l) 3.74", "Br5–Br(l) 4.10"], "structure_Å": "N1 0.00 0.00 1.79; H2 -0.76 -0.29 2.41; H3 0.85 0.12 2.35; H4 -0.12 2.14 2.64; Br5 -0.05 3.62 2.44; Mo(s) 0.41 -1.32 0.06; Mo(s) -0.50 1.16 -0.03; Mo(s) -1.40 3.74 -0.01; Mo(s) 1.29 3.75 -0.03; Br(l) -3.52 -0.56 2.09; Br(l) -0.83 7.26 2.08; Br(l) 3.65 1.88 2.14"}}, "run_times": ["a search for a fragment's layers with the learned potential PET-MAD (78 atoms): 1,186 s on 16 vCPUs (AMD EPYC).", "anneals by molecular dynamics, and relaxations with a learned potential, and not DFT (68 atoms): 87 s on one shared H100.", "relaxations with a learned potential, and not DFT (68 atoms): 1 s on one shared H100.", "rev-vdW-DF2 relaxation of a slab in our DFT code, 4 runs (68 atoms): 43 to 48 s each on 16 vCPUs (AMD EPYC).", "rev-vdW-DF2 single point on a slab in our DFT code, with a search for lower electronic states, 3 runs (68 to 73 atoms): 23 to 250 s each on 16 vCPUs (AMD EPYC).", "a search for a fragment's poses with the learned potential PET-MAD (68 atoms): 48 s on 16 vCPUs (AMD EPYC).", "a search for a step's saddles with the learned potential PET-MAD, 2 runs (69 to 73 atoms): 823 to 844 s each on 16 vCPUs (AMD EPYC).", "a search for a fragment's poses among spectators with the learned potential PET-MAD (72 atoms): 152 s on 16 vCPUs (AMD EPYC).", "rev-vdW-DF2 search for a saddle and its ends in our DFT code, with the learned potential PET-MAD choosing the steps (73 atoms): 717 s on 16 vCPUs (AMD EPYC).", "r²SCAN+rVV10 single point on a slab in our DFT code, with a search for lower electronic states, 2 runs (68 to 73 atoms): 98 to 171 s each on 16 vCPUs (AMD EPYC).", "optB88-vdW single point on a slab in our DFT code, with a search for lower electronic states, 2 runs (68 to 73 atoms): 29 to 76 s each on 16 vCPUs (AMD EPYC).", "RPBE single point on a slab in our DFT code, with a search for lower electronic states, 2 runs (68 to 73 atoms): 28 to 36 s each on 16 vCPUs (AMD EPYC).", "rev-vdW-DF2 force constants of an adsorbate by finite differences in our DFT code (73 atoms): 413 s on 16 vCPUs (AMD EPYC)."]}